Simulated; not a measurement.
{"formula": "Ag2HfF6", "space_group": "P2_1/c", "property": "band gap under pressure", "method": {"name": "r²SCAN, from cells of slightly less and more volume with the shape and atoms relaxed, at 0 K", "program": "dft", "known_error": "In our tests of r²SCAN on nine mostly stiff crystals without moments, the gap's dE/d ln V was on average 1.0 eV from the measured one and its dE/dP 7 meV per GPa, though a soft crystal's error per GPa can be many times that."}, "notes": ["The slopes leave out spin–orbit coupling, which can change them.", "The remaining notes are on the crystal's structure and ground state.", "r²SCAN puts Cu's and Ag's filled d levels too high, so such a compound's gap is typically 1 to 2 eV too narrow, and can close."], "caution": "Some of these results are doubtful; see the notes after them.", "structure": {"cell": {"a": 5.907, "b": 6.039, "c": 9.673, "beta": 118.43}, "sites": [["Ag", "4e", 0.3221, 0.0718, 0.7689], ["Hf", "2a", 0, 0, 0], ["F", "4e", 0.0386, 0.1036, 0.2068], ["F", "4e", 0.2427, 0.7522, 0.6068], ["F", "4e", 0.3122, 0.1788, 0.04]], "relaxed_in": "r²SCAN", "starting_structure": "a calculated one from the Alexandria database"}, "values": {"gap_slope_with_pressure_meV_per_GPa": null, "gap_slope_with_log_volume_eV": null, "least_direct_gap_slope_with_log_volume_eV": null, "hydrostatic_bulk_modulus_GPa": 15.6}, "ground_state": {"method": "r²SCAN", "program": "dft", "energy_above_hull_meV_per_atom": 74, "band_gap_eV": 2.88, "band_gap_with_spin_orbit_eV": 2.79, "magnetic_order": "none"}, "notes_on_the_results": {"notes": ["With 2% less and more volume (steps of 0.02 in ln V), and the shape and atoms relaxed, the pressure changes by +0.31 and −0.32 GPa, which is a bulk modulus of 15.6 GPa. Each 1% of volume changes a by 0.42%, b by −0.02% and c by 0.78%, and the angles too.", "The r²SCAN gap changes by +9 meV when squeezed and by −1 meV when stretched. Those make no single slope. The squeezed side alone gives a dE/d ln V of −0.46 eV and the stretched side −0.03, and neither counts as a result.", "The least direct gap changes by +3 meV when squeezed and by +5 meV when stretched. Those make no single slope. The squeezed side alone gives a dE/d ln V of −0.16 eV and the stretched side 0.24, and neither counts as a result.", "The remaining notes are on the crystal's structure and ground state.", "The crystal lies 74 meV per atom above another structure of this formula, one built by analogy with a form of K₂HfF₆, in space group C2/c."]}, "run_times": {"this_property": ["r²SCAN relaxation in a fixed cell, 9 runs (18 atoms, 120 k-points): from 10 s (3 steps) to 25 s (4 steps) on 16 vCPUs, summing to 2.1 min.", "r²SCAN single point with band energies, 3 runs (18 atoms, 36 k-points, bands at 51 k-points): 4 s each on 16 vCPUs (AMD EPYC), summing to 12 s.", "Together these used 36 vCPU-minutes."]}}